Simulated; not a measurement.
{"film": "amorphous In–Ga–Zn oxide (In:Ga:Zn = 1:1:2)", "defect": "one H in an oxygen vacancy", "method": "Plane-wave PAW DFT in VASP 6.6.1, with the potentials In_d, Ga_d_GW, Zn, O and H, at 450 eV, in a periodic amorphous cell of about 72 metal atoms, made self-consistent at the one k-point (¼, ¼, ¼). Each run begins with a rough one in PBEsol, which in a charged cell gives a BRMIX warning, as it starts from neutral atoms. Every run is a single point at a structure that r²SCAN relaxed in our DFT code, in a cell that a learned potential had quenched. A defect's structure is a minimum from a search about one site. It needn't be the lowest there, nor its charge the stable one. The cell has one defect for about 100 O, and a uniform background cancels any charge. Its O are matched to the perfect film's by the least movement, which also names any vacant site, and a distance from the defect is from the nearest of that site and its H. r²SCAN and LAK are meta-GGAs, and HSE06 is a screened hybrid. A quadrupole coupling, as NMR sees it, is C_Q = eQV_zz/h, where V_zz is the largest principal value in size of the electric field gradient at the nucleus, with the atoms at rest and no spin. η is that tensor's asymmetry, from 0 to 1, and near 1 the sign of C_Q means little. Q is 2.85783 for ²H, −25.58 for ¹⁷O, 772 for ¹¹⁵In, 107 for ⁷¹Ga and 122 for ⁶⁷Zn, in mb (Pyykkö, Mol. Phys. 116, 1328, 2018), the last good to 8%. The cores are frozen, so their polarisation is left out. The atoms described are any H, any hydroxyl's O, the nearest metal to any H on metal and, where electrons are trapped, the nearby metal or pair of metals whose spheres gain most s electrons in r²SCAN. Beside an H, those must also match the metals that hold the electrons in our DFT code. If that leaves no O or no metal, the most changed one is added, which is that within 4 Å whose 1s level the defect moves most, up or down. In, Ga and Zn count as bonded to O within 2.65, 2.35 and 2.5 Å, and to H within 2.45, 2.2 and 2.25, and H to O within 1.3.", "film's_making": "The film is modelled by 8 cubic, periodic and stoichiometric cells of 162 atoms, with no surface and no hydrogen of their own. A learned potential cooled each from a melt, at 30 K/ps from 1,900 to 700 K, at no pressure. Most compositions were cooled more slowly, but those like this one then tend to crystallise. r²SCAN relaxed the cells to zero pressure, though a cube keeps a shear stress of about 1 GPa, and aged them: it put a vacancy (neutral, and +2) or a proton at each O, or a hydride beside each metal atom, relaxed, undid that and relaxed again, and kept any form that was over 0.04 eV lower with no O–O or metal–metal bond. A wider search can still find lower ones. A sputtered or ALD film isn't made so, and its structure may differ.", "known_errors": "Against PySCF's r²SCAN with all electrons in 11 small molecules, the gradients at In, Ga and Zn were on average 10 to 12% too small with the usual potentials, and 2 to 4% with semicore ones, which free the next s and p shells. With either they were about 4% too small at O, and 3% too large at H. In four cells of amorphous InGaZnO₄, semicore potentials raised In's by 10%, Ga's by 9% and Zn's by 4%. No value here is corrected for that. In five defects' cells with the usual potentials, a cutoff of 600 eV or four k-points moved an element's in r²SCAN by under 1% on average. No larger cell was tried, and no second code has repeated a film.", "lab_check": "Against seven measured couplings of Zn, Ga and O in crystalline oxides and hydroxides, r²SCAN's median miss was 20%, which misses our bar of 15%, LAK's 20% and HSE06's 18%. r²SCAN's were 20 to 26% too small at three Ga, 43% at the one Zn, and up to 17% too large at three O. With semicore potentials, which we tried afterwards, its median miss was 18%. We found none at In or H, or in a film.", "series": "Quadrupole couplings: single H atoms in oxygen vacancies in amorphous In–Ga–Zn oxide (In:Ga:Zn = 1:1:2)", "cell": {"name": "cell 7, site 139", "atoms_with_no_defect": "In18 Ga18 Zn36 O90", "side_Å": 12.91, "film's_density_g/cm³": 5.67}, "charge": "−1", "hydrogen_is": "H on metal", "metals_about_the_vacant_site_in_the_perfect_film": "GaZn3", "atoms_within_4_Å_of_the_defect_or_described_below,_by_their_numbers_in_this_cell,_xyz_in_Å": "the vacant site: 1.12 3.04 1.05; H 161: 0.00 0.00 0.00; Zn 69: 0.03 2.28 1.75; Ga 28: 2.03 3.53 2.30; Ga 34: -0.51 -1.12 1.15; Zn 65: -1.54 0.60 -0.89; Zn 54: 1.70 0.22 -0.80; O 126: -1.13 2.28 0.16; O 110: -0.43 -2.67 0.14; O 88: 3.74 3.58 1.48; O 98: 0.87 -1.32 2.29; Zn 40: -0.20 3.30 -1.45; O 158: 1.85 5.42 2.44; O 94: 1.75 -1.42 -1.83; O 95: -2.22 -0.80 1.76; O 113: 1.49 1.96 -1.74; O 117: -1.21 0.90 -2.69; O 114: -2.81 -0.85 -0.97; O 144: 3.03 0.32 0.57; Zn 64: 0.26 -2.75 -1.68; O 128: 2.58 2.98 4.00; Zn 44: 4.18 1.81 0.75; Zn 53: 3.83 4.69 -0.17; O 119: -0.68 1.05 3.28; O 131: -0.10 5.32 -1.48; O 87: -0.50 4.03 4.17; Zn 56: 0.43 1.44 -3.43; Ga 20: -3.36 -1.68 0.58; O 96: 4.36 2.90 -1.03; O 112: 2.70 5.67 -1.32", "about_this_form": ["A wider search in r²SCAN has since found a lower form at this site and charge.", "Its H is bonded as at charge +1, and metals nearby trap the two further electrons. Except in Ga-rich films with no In, such forms nearly always lie over their site's form at +1 in HSE06, even with the Fermi level at the conduction edge."], "nuclei": [{"nucleus": "²H of atom 161", "is": "an H on metal", "neighbours_(and_how_many_O_each_metal_has)": "Ga at 1.69 Å (3 O), Zn at 1.88 Å (3 O), Zn at 1.89 Å (3 O); nearest O at 2.55 and 2.71 Å", "C_Q_MHz": {"r²SCAN": 0.045, "LAK": 0.047, "HSE06": 0.047}, "η": {"r²SCAN": 0.93, "LAK": 0.92, "HSE06": 0.96}}, {"nucleus": "¹⁷O of atom 131", "is": "the most changed O within 4 Å", "neighbours_(and_how_many_O_each_metal_has)": "Zn at 2.00 Å (4 O), Zn at 2.02 Å (4 O), Zn at 2.03 Å (4 O), In at 2.17 Å (6 O)", "from_the_defect_Å": 3.62, "in_the_perfect_film": "Zn at 1.96 Å (4 O), Zn at 2.00 Å (4 O), In at 2.08 Å (5 O), Zn at 2.27 Å (4 O)", "moved_from_there_Å": 0.14, "in_the_perfect_film_in_r²SCAN": {"C_Q_MHz": -1.82, "η": 0.66}, "C_Q_MHz": {"r²SCAN": -1.38, "LAK": -1.31, "HSE06": -1.34}, "η": {"r²SCAN": 0.39, "LAK": 0.5, "HSE06": 0.29}}, {"nucleus": "⁷¹Ga of atom 34", "is": "the nearest metal to an H on metal", "neighbours": "O at 1.81, 1.84 and 1.85 Å; H at 1.69 Å; nearest metal Zn at 2.87 Å", "from_the_defect_Å": 1.69, "in_the_perfect_film": "O at 1.82, 1.83, 1.85 and 1.86 Å; nearest metal In at 2.91 Å", "moved_from_there_Å": 0.07, "in_the_perfect_film_in_r²SCAN": {"C_Q_MHz": -9.9, "η": 0.68}, "C_Q_MHz": {"r²SCAN": -16.2, "LAK": -16.0, "HSE06": -17.1}, "η": {"r²SCAN": 0.89, "LAK": 0.9, "HSE06": 0.93}}, {"nucleus": "⁶⁷Zn of atom 69", "is": "a metal with a share of the trapped electrons", "neighbours": "O at 1.97 and 2.09 Å; nearest metal Ga at 2.42 Å", "from_the_defect_Å": 1.5, "in_the_perfect_film": "O at 1.90, 1.97, 2.05 and 2.06 Å; nearest metal Zn at 2.86 Å", "moved_from_there_Å": 0.61, "s_electrons_gained_in_r²SCAN": 0.13, "in_the_perfect_film_in_r²SCAN": {"C_Q_MHz": 21.6, "η": 0.8}, "C_Q_MHz": {"r²SCAN": 42.7, "LAK": 43.3, "HSE06": 43.1}, "η": {"r²SCAN": 0.51, "LAK": 0.52, "HSE06": 0.55}}, {"nucleus": "⁷¹Ga of atom 28", "is": "a metal with a share of the trapped electrons", "neighbours": "O at 1.87, 1.90 and 1.90 Å; nearest metal Zn at 2.42 Å", "from_the_defect_Å": 1.63, "in_the_perfect_film": "O at 1.81, 1.82, 1.84 and 1.86 Å; nearest metal Zn at 2.91 Å", "moved_from_there_Å": 0.28, "s_electrons_gained_in_r²SCAN": 0.1, "in_the_perfect_film_in_r²SCAN": {"C_Q_MHz": 9.7, "η": 0.88}, "C_Q_MHz": {"r²SCAN": -19.7, "LAK": -20.7, "HSE06": -20.8}, "η": {"r²SCAN": 0.68, "LAK": 0.64, "HSE06": 0.64}}], "other_atoms_within_4_Å": {"columns": "the atom (and its neighbours), its distance from the defect in Å, C_Q in MHz in the perfect film in r²SCAN, the same here in r²SCAN, LAK and HSE06, and η here in r²SCAN", "rows": ["Zn 65 (3 O and 1 H, was 4 O) 1.88 30.9 34.8 35.1 35.4 0.07", "Zn 54 (3 O and 1 H, was 4 O) 1.89 -9.7 29.3 29.6 29.7 0.25", "O 126 (GaZn3) 2.54 -1.89 2.17 2.08 2.24 0.77", "O 110 (In2GaZn) 2.71 2.68 3.01 -2.81 3.12 0.96", "O 88 (GaZn3) 2.71 1.64 2.36 2.29 2.36 0.78", "O 98 (InGaZn) 2.78 4.42 4.41 4.13 4.57 0.43", "Zn 40 (4 O) 2.84 -22.3 18.4 18.8 18.8 0.17", "O 158 (In2Ga) 2.85 5.12 4.90 4.44 5.21 0.15", "O 94 (In2Zn2) 2.90 1.77 2.02 1.86 2.12 0.62", "O 95 (InGa2) 2.95 5.92 5.84 5.46 6.07 0.51", "O 113 (GaZn3) 3.01 -2.21 2.43 2.30 2.54 0.75", "O 117 (Zn3, was InZn3) 3.08 1.77 4.67 4.31 4.88 0.42", "O 114 (InGaZn) 3.09 3.98 3.97 3.63 4.11 0.36", "O 144 (GaZn2) 3.10 5.19 5.18 4.81 5.33 0.14", "Zn 64 (4 O) 3.23 19.2 18.0 18.3 18.4 0.91", "O 128 (GaZn2) 3.30 5.44 5.14 4.80 5.37 0.37", "Zn 44 (4 O) 3.31 24.7 22.7 23.3 23.4 0.66", "Zn 53 (4 O) 3.40 34.9 34.4 35.0 34.7 0.59", "O 119 (InGaZn2) 3.49 2.70 2.09 2.03 2.10 0.18", "O 87 (InGaZn) 3.65 3.25 3.11 2.87 3.26 0.80", "Zn 56 (4 O) 3.75 10.1 20.4 20.6 21.0 0.28", "Ga 20 (4 O) 3.80 20.7 20.1 19.9 20.7 0.88", "O 96 (InGaZn2) 3.85 -3.14 -3.33 -3.19 -3.48 0.55", "O 112 (InZn2) 3.88 5.11 5.72 5.36 5.95 0.23"]}, "run_times": ["r²SCAN ground state, with core levels and field gradients, in VASP, 2 runs (162 atoms): 710 to 720 s each on 16 vCPUs (AMD EPYC, Intel Xeon).", "LAK ground state, with core levels and field gradients, in VASP (162 atoms): 589 s on 16 vCPUs (AMD EPYC).", "HSE06 ground state, with core levels and field gradients, in VASP (162 atoms): 2,768 s on 16 vCPUs (AMD EPYC)."]}